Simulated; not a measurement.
{"formula": "MnNi7", "space_group": "Fm-3m", "property": "phonon-limited electrical resistivity", "method": {"name": "Harmonic phonons and their coupling to each spin's electrons by linear response in PBEsol, without spin–orbit coupling, and then the Boltzmann equation with the spins held in the ground state's order, whose result our own script scales to the converged plasma energies", "program": "dft", "known_error": "It leaves out magnons and disorder of the spins, and in our tests it gave 0.24 to 0.79 times the measured resistivities of seven magnets that are ordered at 300 K, and Fe's current a polarisation of 21%, against 77% measured in a film (arXiv:2412.20531)."}, "notes": ["Its metals are perfectly ordered here, and a real alloy of them may not be. The resistivity is the ordered model's. Scattering by disorder is left out, and can far outweigh the phonons', so the disordered alloy's may be many times higher.", "The mesh of phonons stands for a supercell 12 Å wide.", "The current is shared between the spins by Ziman's formula, as if only phonons scattered, and no collision flipped a spin.", "Magnons and disorder of the spins are left out. They add to the resistivity and mix the two spins' currents, the more so the nearer the ordering temperature is, which isn't calculated here.", "A magnet's phonons are interpolated plainly, with no correction from the mesh for the Fermi surface, which can put λ a fifth or more off.", "These numbers are for spins that are held in order, which can itself make directions differ. If the real crystal orders only below 300 K, or not at all, then at 300 K its current isn't polarised, and any disordered moments may scatter more than the phonons do.", "It's in PBEsol since we don't run r²SCAN's linear response on magnets.", "The remaining notes are on the crystal's structure and ground state.", "r²SCAN can give a metal moments that are too large, or that the real one lacks, and can choose the wrong order."], "caution": "Some of these results are doubtful; see the notes after them.", "structure": {"cell": {"a": 7.025}, "sites": [["Mn", "4a", 0, 0, 0], ["Ni", "4b", 0.5, 0.5, 0.5], ["Ni", "24d", 0, 0.25, 0.25]], "relaxed_in": "r²SCAN", "starting_structure": "a calculated one from the Alexandria database"}, "values": {"resistivity_300K_microohm_cm": 3.6, "current_weighted_mean_free_path_300K_nm": 39, "currents_spin_polarisation_towards_the_majority_percent": 73, "carriers_by_spin": {"majority": {"plasma_energy_eV": 4.3, "states_at_fermi_level_per_eV_per_atom": 0.22, "electron_phonon_coupling_lambda": 0.072, "transport_electron_phonon_coupling": 0.074}, "minority": {"plasma_energy_eV": 3.4, "states_at_fermi_level_per_eV_per_atom": 0.92, "electron_phonon_coupling_lambda": 0.27, "transport_electron_phonon_coupling": 0.3}}}, "ground_state": {"method": "r²SCAN", "program": "dft", "energy_above_hull_meV_per_atom": 17, "magnetic_order": "ferromagnetic"}, "notes_on_the_results": {"notes": ["The values aren't for the structure given, but for the one to which it relaxes again in PBEsol, where its volume is 2.1% smaller. The moments within its atoms' spheres are 15% below the ground state's, and its net moment is 7.53 μB per formula unit, against the ground state's 8.57.", "Any mean free path isn't scaled to the converged plasma energies, and its convergence wasn't checked. With an eighth of the points on the mesh for the Fermi surface, the resistivity differs by 2%. For any spin that carries much of the current, the full mesh's density of states is within 3% of the converged one. The phonons' own mesh wasn't refined. At q = (0.5, 0.5, 0.5) in the reciprocal axes of the cell that is given, where a distortion would double the primitive cell, the phonons are merely interpolated, so an instability there could be missed."]}, "run_times": {"this_property": ["PBEsol single point, 2 runs (8 atoms, spin-polarised): 5 s (5×5×5 k-mesh) and 9 s (1,024 k-points) on 4 vCPUs (AMD EPYC).", "PBEsol relaxation (8 atoms, 432 k-points, spin-polarised, 6 steps): 7 s on 4 vCPUs (AMD EPYC).", "PBEsol DFPT electron–phonon coupling with its ground state and Boltzmann resistivity (8 atoms, 432 k-points, 16-point q-mesh, 8,192-point fine k- and q-mesh, spin-polarised): 37 min on 60 vCPUs (Intel Xeon).", "Together these used 37 vCPU-hours."]}}